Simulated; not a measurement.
{"reaction": "Co(acac)(CO)2 + NH3 → Co(NH2)(CO)2 + Hacac", "what": "Exchange of acac in (acetylacetonato)dicarbonylcobalt with NH3, in the gas", "ligands": {"acac": "acetylacetonato", "CO": "carbonyl", "NH2": "amido"}, "about": "Each species is calculated as one uncharged molecule in vacuum, in its lowest form found, whatever its form in a real solid, liquid or vapour. Molecules are chosen to fill series, and some have never been made.", "series": ["Exchange of acac in M(acac)(CO)2 with NH3, in the gas", "Exchange of X in Co(CO)2X with NH3, in the gas"], "method": {"program": "The DFT code, in Gaussian basis sets, with all electrons and scalar relativity (X2C).", "structures": "Shapes, conformers and spins were searched with the learned potential OrbMol-v2. The lowest few of each spin were then relaxed in PBE0-D3(BJ), which also gave the harmonic vibrations. That used x2c-TZVPPall on C and H, and the energies' basis on other atoms.", "energies": "Single points on those structures, each with a search for lower electronic states, in x2c-TZVPPall (quadruple zeta from K on) with added diffuse functions, and with no counterpoise correction. Open shells are unrestricted, and so is a singlet where that lowers it. Each species has the spin that is lowest in ωB97M-V, which is the main method. ωB97M(2) is a double hybrid. Its second-order term can fail badly for a partly filled d shell, above all in the first row.", "CCSD(T)": "On restricted Hartree–Fock orbitals, in x2c-TZVPPall, plus MP2's change on going to x2c-QZVPPall with added diffuse functions. Hf to Hg instead have cc-pwCVTZ-PP and cc-pwCVQZ-PP, with core potentials. The valence is correlated, with any shells just under it, and the rest is frozen. It isn't extrapolated to a complete basis.", "thermal_terms": "An ideal gas at 1 bar, of rigid rotors with PBE0-D3(BJ)'s unscaled harmonic vibrations. The entropy of modes under about 100 cm⁻¹ is damped by Grimme's formula. Only one conformer counts, so entropies and free energies of floppy molecules are rough. All the methods share these terms, and the spin–orbit shift.", "charges_and_bond_orders": "Intrinsic charges and spin populations come from the DFT code's own form of intrinsic atomic orbitals, and bond orders are Wiberg–Mayer indices in similar orbitals.", "spin_orbit_coupling": "Only degenerate radicals' first-order lowering is counted, from their PBE0 orbitals, or for a free atom from the DFT code's built-in PBE atom."}, "check_against_measurements": "This reaction counts as unchecked, as the check had too few cases like it. On 30 measured exchange enthalpies (nearly all the mean, per ligand, of replacing all of a centre's halides, methyls or hydrides with HF or water), ωB97M-V is off by a mean of 5 kJ/mol (11%), and passes the marks that were set beforehand.", "check_of_the_search": "Of 139 random reactions that were searched again, with 2.5 times the effort and other random starts, 0 of 263 species and 2 of 32 saddles came out over 4 kJ/mol lower. The largest fall in a barrier was 41 kJ/mol (13%). The reaction enthalpies moved by a mean of 0.1 kJ/mol (0.04%). That leaves out 1 whose repeat hadn't ended.", "doubts": ["Some of these results are doubtful; see the notes after them."], "products_less_reactants": {"enthalpy_at_298_K_kJ_per_mol": {"ωB97M-V": 138.1, "PBE0-D3(BJ)": 128.5, "r²SCAN-D4": 135.7, "ωB97M(2)": 143.2, "CCSD(T)": 148.2}, "agreement": "The 5 values agree on its sign. They span 20 kJ/mol, or 14% of ωB97M-V's.", "its_parts_kJ_per_mol": {"ωB97M-V electronic energy": 141.3, "spin–orbit shift": 0.0, "PBE0-D3(BJ) zero-point energy": -0.3, "heating to 298 K": -3.0}, "PBE0-D3(BJ)_entropy_at_298_K_J_per_mol_K": 50, "ωB97M-V_Gibbs_energy_at_1_bar_kJ_per_mol": {"298 K": 123, "500 K": 111, "700 K": 99}, "D3(BJ)_dispersion's_part_of_PBE0's_value_kJ_per_mol": 6.3}, "barrier": {"path": "One step, in the reactant's spin, in which one molecule of the co-reactant binds to the centre, and passes a hydrogen to the leaving ligand's donor atom. No other mechanism was searched, and one may be faster. Any complex of the two reactants isn't calculated here. Where a Lewis acid meets a base such as NH3 or H2O, the barrier from their complex can be higher by 100 kJ/mol or more.", "no_result": "In 48 tries the learned potential OrbMol-v2 found no saddle point that joins these reactants and products. That doesn't show that there is none."}, "species": [{"species": "Co(acac)(CO)2", "name": "(acetylacetonato)dicarbonylcobalt", "formula": "C7H7CoO4", "spin": "triplet", "⟨S²⟩_in_ωB97M-V": 2.05, "spins_tried": ["singlet", "triplet"], "electronic_energies_of_other_low_spins_over_this_one_kJ_per_mol": {"singlet": {"ωB97M-V": 7.5, "PBE0-D3(BJ)": 5.9, "r²SCAN-D4": -16.8, "ωB97M(2)": -108.4}}, "starts_relaxed": {"by the learned potential": 50, "by DFT, until clearly higher": 3}, "in_PBE0-D3(BJ)": {"bonds_to_the_centre": [{"ligand": "acac", "count": 1, "binds": "by 2 of its 2 possible donor atoms", "distances_Å": {"Co–O": [1.907, 1.997]}, "sum_of_those_bonds'_orders": 0.51, "ligand's_intrinsic_charge_e": -0.67}, {"ligand": "CO", "count": 2, "distances_Å": {"Co–C": 1.843}, "bond_order": 0.73, "relaxed_force_constant_N_per_m": 182, "ligand's_intrinsic_charge_e": -0.15}], "angles_degrees": {"C–Co–C": [98], "C–Co–O": [101, 127, 128], "O–Co–O": [94]}, "centre's_charge_e": {"intrinsic": 0.96, "Bader": 1.02}, "centre's_intrinsic_spin_population": 1.95, "dipole_moment_D": 2.06, "highest_filled_level_eV": -6.4, "orbital_gap_eV": 4.74, "zero_point_energy_kJ_per_mol": 336.7, "entropy_at_298_K_J_per_mol_K": 507, "strongest_harmonic_infrared_bands_[cm⁻¹,km/mol]": [[1446, 221], [1571, 456], [1652, 556], [2114, 1131], [2177, 584]], "atoms_Å": "Co 0.000 0.000 0.000; C 3.602 -1.845 1.104; C 2.180 -1.383 1.203; O 1.752 -0.726 0.200; C 1.437 -1.686 2.341; C 0.099 -1.313 2.568; C -0.549 -1.717 3.861; O -0.628 -0.655 1.779; H 3.713 -2.470 0.216; H 3.922 -2.402 1.982; H 4.251 -0.978 0.967; H 1.930 -2.253 3.117; H 0.107 -2.314 4.492; H -1.458 -2.279 3.644; H -0.850 -0.818 4.403; C -0.520 1.767 0.072; O -0.877 2.841 0.148; C -1.344 -0.624 -1.098; O -2.204 -1.009 -1.730"}}, {"species": "NH3", "name": "ammonia", "formula": "H3N", "smiles": "N", "spin": "singlet"}, {"species": "Co(NH2)(CO)2", "name": "amidodicarbonylcobalt", "formula": "C2H2CoNO2", "spin": "triplet", "⟨S²⟩_in_ωB97M-V": 2.055, "spins_tried": ["singlet", "triplet"], "electronic_energies_of_other_low_spins_over_this_one_kJ_per_mol": {"broken-symmetry singlet (a mixture of spins, with ⟨S²⟩ = 0.35 in ωB97M-V)": {"ωB97M-V": 19.8, "PBE0-D3(BJ)": 13.0, "r²SCAN-D4": -12.1, "ωB97M(2)": -87.1}}, "starts_relaxed": {"by the learned potential": 50, "by DFT, until clearly higher": 11}, "in_PBE0-D3(BJ)": {"bonds_to_the_centre": [{"ligand": "NH2", "count": 1, "distances_Å": {"Co–N": 1.824}, "bond_order": 0.63, "relaxed_force_constant_N_per_m": 319, "ligand's_intrinsic_charge_e": -0.56}, {"ligand": "CO", "count": 2, "distances_Å": {"Co–C": 1.845}, "bond_order": 0.71, "relaxed_force_constant_N_per_m": 195, "ligand's_intrinsic_charge_e": -0.17}], "angles_degrees": {"C–Co–C": [101], "C–Co–N": [130]}, "centre's_charge_e": {"intrinsic": 0.91, "Bader": 0.91}, "centre's_intrinsic_spin_population": 1.97, "dipole_moment_D": 0.14, "highest_filled_level_eV": -6.09, "orbital_gap_eV": 3.93, "zero_point_energy_kJ_per_mol": 104.2, "entropy_at_298_K_J_per_mol_K": 383, "strongest_harmonic_infrared_bands_[cm⁻¹,km/mol]": [[333, 64], [346, 45], [666, 66], [2110, 1211], [2172, 532]], "atoms_Å": "Co 0.000 0.000 0.000; N 0.793 -0.441 -1.582; H 1.262 -1.311 -1.784; H 0.839 0.144 -2.403; C -1.716 0.588 0.335; O -2.781 0.937 0.518; C 0.691 -0.019 1.711; O 1.142 -0.026 2.752"}}, {"species": "Hacac", "name": "acetylacetone (enol)", "formula": "C5H8O2", "smiles": "CC(=O)/C=C(/C)O", "spin": "singlet"}], "notes_on_the_results": {"doubts": ["The methods disagree on the spin of Co(acac)(CO)2: the singlet is lower in r²SCAN-D4 and ωB97M(2). Every value is for the triplet.", "The methods disagree on the spin of Co(NH2)(CO)2: the broken-symmetry singlet (a mixture of spins, with ⟨S²⟩ = 0.35 in ωB97M-V) is lower in r²SCAN-D4 and ωB97M(2). Every value is for the triplet.", "CCSD(T) is unsure for Co(NH2)(CO)2, whose T1 diagnostic is 0.043."]}, "run_times": ["search over shapes, conformers and spins, with the learned potential OrbMol-v2, 4 runs (4 to 19 atoms): 11 to 319 s each on 4 vCPUs (AMD EPYC).", "PBE0-D3(BJ) relaxations and vibrations, in the DFT code (19 atoms): 1,066 s on 8 vCPUs (AMD EPYC).", "single points in four functionals, with PBE0's charges and bond orders, in the DFT code, 2 runs (19 atoms): 320 to 752 s each on 8 vCPUs (AMD EPYC).", "PBE0-D3(BJ) relaxations and vibrations, in the DFT code, 3 runs (4 to 15 atoms): 7 to 1,680 s each on 4 vCPUs (AMD EPYC).", "single points in four functionals, with PBE0's charges and bond orders, in the DFT code, 4 runs (4 to 15 atoms): 15 to 160 s each on 4 vCPUs (AMD EPYC).", "CCSD(T) in a triple-zeta basis, and MP2 in a quadruple-zeta one, in the DFT code (19 atoms): 138 s on one H200.", "CCSD(T) in a triple-zeta basis, and MP2 in a quadruple-zeta one, in the DFT code (4 atoms): 3 s on 4 vCPUs (AMD EPYC).", "CCSD(T) in a triple-zeta basis, and MP2 in a quadruple-zeta one, in the DFT code (8 atoms): 815 s on 8 vCPUs (AMD EPYC).", "CCSD(T) in a triple-zeta basis, and MP2 in a quadruple-zeta one, in the DFT code (15 atoms): 54 s on 16 vCPUs (AMD EPYC).", "search for the saddle point, with the learned potential OrbMol-v2 (23 atoms): 636 s on 4 vCPUs (AMD EPYC)."]}